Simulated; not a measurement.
{"formula": "MnPtGa", "space_group": "P6_3/mmc", "property": "dilute substitutional solute", "of": {"solute": "V"}, "method": {"name": "r²SCAN supercell, relaxed in a fixed cell and corrected for its strain", "program": "dft", "known_error": "In pure non-magnetic metals, plain r²SCAN missed 22 measured heats of solution by 0.13 eV on average and up to 0.5, 32 changes of volume by 0.6 Å³ and up to 3.8, with transition metals' the worst, and 18 bindings with a vacancy by 0.07 eV and up to 0.2, and all three heats at saturation were 0.3 to 0.7 eV too high; no compound was checked; no magnet was checked in this functional."}, "notes": ["One atom of V took the place of one of Mn or Pt or Ga in a ferromagnetic supercell of 48 atoms that repeats every 9.3 Å, and the atoms were relaxed in the fixed cell. Each of three unlike sites was calculated.", "The values leave out spin–orbit coupling.", "The remaining notes are on the crystal's structure and ground state.", "r²SCAN can give a metal moments that are too large, or that the real one lacks, and can choose the wrong order.", "r²SCAN's large moments on Mn made several metals' volumes over 5% too large in our tests."], "structure": {"cell": {"a": 4.326, "c": 5.577}, "sites": [["Mn", "2a", 0, 0, 0], ["Pt", "2c", "1/3", "2/3", 0.25], ["Ga", "2d", "1/3", "2/3", 0.75]], "relaxed_in": "r²SCAN", "starting_structure": "a measured one from the Crystallography Open Database"}, "values": {"replaces": "Mn", "heat_of_solution_from_its_element_eV": -0.45, "chemical_potential_of_the_replaced_atom_for_that_heat_from_its_element_eV": -0.53, "heat_of_solution_at_saturation_eV": -0.01, "change_of_volume_Å3_per_solute_atom": -0.5, "solute_moment_μB": -2.2}, "ground_state": {"method": "r²SCAN", "program": "dft", "energy_above_hull_meV_per_atom": 0, "magnetic_order": "ferromagnetic"}, "notes_on_the_results": {"notes": ["Its heat of solution on Mn is −0.45 eV, counted from bcc V (space group Im-3m), so dissolving it gives off heat. That is for the growth of the host that favours the solute most, with a chemical potential, counted from the element at 0 K, of −0.53 eV for Mn, in equilibrium with solid PtGa₂ from the Materials Project and solid MnPt from the Materials Project. The heat would be 0.42 eV on Pt and 0.48 eV on Ga, in the growth that favours each. So those differences needn't be site preferences. The V prefers the site of Mn to that of Ga by 0.93 eV where the host is grown poorest in Mn or Ga, and the site of Mn to that of Pt by 0.62 eV where it is poorest in Pt. At saturation the heat on Mn is −0.01 eV, with chemical potentials, counted from the elements at 0 K, of −0.24 eV for V and −0.32 eV for Mn, in equilibrium with solid VPtGa (structure by analogy). That heat depends on how stable solid VPtGa really is, for which only a predicted structure was used. With little or no cost even then, it may dissolve far beyond the dilute limit, or form a compound that isn't listed.", "With the V on Mn, relaxing moves the nearest atoms: 2 Mn by 0.06 Å inwards; 6 Pt by 0.02 Å outwards; 6 Ga by 0.03 Å inwards. The V stays on the site, and as nearest neighbours has 2 Mn at 2.72 Å, 6 Ga at 2.83 Å and 6 Pt at 2.88 Å. By the cell's stress and the host's bulk modulus, each atom of V would shrink the crystal by 0.5 Å³, or 3% of a mean atom's volume. The V has a moment of 2.22 μB, against the host's. It changes the crystal's net moment by −6.77 μB.", "On Pt the V would change the volume by +0.5 Å³, has a moment of 2.37 μB against the host's, and has 5 Ga at 2.56 to 2.90 Å and 6 Mn at 2.81 to 2.84 Å. On Ga it would change the volume by +0.4 Å³, has a moment of 2.08 μB against the host's, and has 5 Pt at 2.55 to 2.84 Å and 6 Mn at 2.83 Å.", "No site between the atoms was calculated. Each cell was relaxed again after the V had been pushed 0.3 Å off its place, so that no symmetry could hold it. That gained no more than 0.02 eV. A lower form may still have been missed. Zero-point motion and the entropy of vibrations are left out."]}, "run_times": {"this_property": ["Choice of a supercell: 2 s on 16 vCPUs (Intel Xeon).", "r²SCAN single point (6 atoms, 1,536 k-points, spin-polarised): 3.2 min on 4 vCPUs (Intel Xeon 6975P-C).", "r²SCAN single point, 11 runs (spin-polarised): from 38 s (48 atoms, 3×3×3 k-mesh) to 4.0 min (48 atoms, 192 k-points) on 16 vCPUs, summing to 20 min.", "r²SCAN relaxation in a fixed cell, 9 runs (48 atoms, 3×3×3 k-mesh, spin-polarised): from 56 s (4 steps) to 3.4 min (5 steps) on 16 vCPUs, summing to 17 min.", "Together these used 10 vCPU-hours.", "Its runs, timed or not, include those on the perfect crystal, but not any shared ones behind its elements' energies and its competing phases."]}}